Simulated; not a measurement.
{"formula": "Na2Li2NiF6", "space_group": "P-31m", "property": "effective masses", "method": {"name": "r²SCAN+U without spin–orbit coupling or phonons, as the bare bands' conductivity masses, averaged over each edge's carriers at 300 K", "program": "The DFT code and BoltzTraP2 26.3.1"}, "notes": ["A carrier's mass is the harmonic mean over directions.", "The distance to the next band is the least at one k-point, among the states within 0.1 eV of the edge.", "A density-of-states mass is that of one band with both spins which would hold as many carriers.", "The moments are held in their order, which a real crystal may have lost at 300 K. Another order, even of nearly the same energy, can halve or double a heavy mass.", "These masses can depend strongly on the U, and with the same U two codes differed by a quarter in one of our tests. Real carriers in such a crystal may hop as small polarons, which are left out.", "The remaining notes are on the crystal's structure and ground state.", "In our tests on five chlorides and bromides, the gap in r²SCAN with a U was up to 1.5 eV too narrow. We have tested no fluoride, whose gap may be several eV too narrow.", "r²SCAN+U can choose the wrong magnetic order, or give one to a crystal that really has none."], "caution": "Some of these results are doubtful; see the notes after them.", "values": {"electron_mass_mₑ": 26, "electron_masses_by_direction_mₑ": {"in the ab plane": 36, "along c": 16}, "electron_density_of_states_mass_mₑ": 20, "effective_density_of_conduction_states_at_300_K_per_cm3": 2.2e+21, "conduction_bottom_at": "L", "distance_to_the_next_conduction_band_of_its_spin_eV": 0.0, "distance_to_the_conduction_bottom_of_the_other_spin_eV": 0.81, "hole_mass_mₑ": 49, "hole_masses_by_direction_mₑ": {"in the ab plane": 49, "along c": 48}, "hole_density_of_states_mass_mₑ": 29, "effective_density_of_valence_states_at_300_K_per_cm3": 4e+21, "valence_top_at": "L", "distance_to_the_next_valence_band_of_its_spin_eV": 0.0, "distance_to_the_valence_top_of_the_other_spin_eV": 0.13}, "structure": {"cell": {"a": 5.054, "c": 5.288}, "sites": [["Na", "2c", "1/3", "2/3", 0], ["Li", "2d", "1/3", "2/3", 0.5], ["Ni", "1b", 0, 0, 0.5], ["F", "6k", 0.3362, 0, 0.2918]], "relaxed_in": "r²SCAN+U (U = 2.4 eV on Ni)", "starting_structure": "a calculated one from the Alexandria database"}, "ground_state": {"method": "r²SCAN+U", "program": "dft", "energy_above_hull_meV_per_atom": 44, "magnetic_order": "ferromagnetic", "kind_of_order_is_decided_in_this_method": false}, "notes_on_the_results": {"notes": ["The remaining notes are on the crystal's structure and ground state.", "The magnetic order is undecided, since the lowest states are too close to rank with confidence.", "The gap depends on the order: in r²SCAN+U and on the same k-points, another state, with opposed spins and no net moment, has a gap that is 0.06 eV wider."], "on_the_method": {"known_error": "We have no test on magnets or on bands as narrow as its electrons' and holes', whose masses depend strongly on the functional and the U, and whose real carriers often hop as small polarons."}}, "run_times": {"this_property": ["r²SCAN+U single point with band energies, 4 runs (11 atoms, 8×8×8 k-mesh, spin-polarised): from 9 s (bands at 65 k-points) to 26 s (bands at 320 k-points) on 16 vCPUs (Intel Xeon), summing to 69 s.", "r²SCAN+U single point with band energies (11 atoms, 8×8×8 k-mesh, bands at 1 k-point, spin-polarised): 22 s on 4 vCPUs (Intel Xeon).", "BoltzTraP2, band interpolation and Boltzmann transport (11 atoms, 7 bands, 82 irreducible k-points): 6 s on 4 vCPUs (AMD EPYC).", "Together these used 20 vCPU-minutes."]}}